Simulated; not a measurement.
{"formula": "Ba3Mg2Cu2P4", "space_group": "P-3m1", "property": "Seebeck coefficient against doping and temperature", "of": {"carriers": "electrons"}, "method": {"name": "Boltzmann equation at a constant relaxation time, on r²SCAN's bands with spin–orbit coupling", "program": "The DFT code and BoltzTraP2 26.3.1", "known_error": "In our tests on 18 doped crystals with gaps under 1 eV in r²SCAN, it missed 76 measured coefficients by 24 μV/K in the median, and nine in ten by under 100. Our checks add no k-points between the lines that a note describes, so a value can occasionally be off by several times what they show, above all where many bands cross near an edge, as in a supercell."}, "notes": ["The undoped values hang on the gap, and the coefficient above all on the assumption that electrons and holes have the same relaxation time.", "Each mass is that of one parabolic band with as many electrons and the same conductivity or Seebeck coefficient. Those are of the electrons alone, and count the undoped crystal's own among them.", "While one sign of carrier conducts, the coefficient depends on how the relaxation time changes with energy, and not on its length. The second set of values has scattering in proportion to the density of states, which in doped crystals missed measurements by more, nearly always falling short, and sometimes had the wrong sign.", "Doping only moves the Fermi level in the static crystal's bands, which is crude at 10²¹ per cm³. Phonon drag and polarons are left out, and whether the crystal can be so doped or so heated isn't calculated."], "caution": "Some of these results are doubtful; see the notes after them.", "structure": {"cell": {"a": 4.276, "c": 16.753}, "sites": [["Ba", "1a", 0, 0, 0], ["Ba", "2c", 0, 0, 0.2706], ["Mg", "2d", "1/3", "2/3", 0.4442], ["Cu", "2d", "1/3", "2/3", 0.8645], ["P", "2d", "1/3", "2/3", 0.1353], ["P", "2d", "1/3", "2/3", 0.6018]], "relaxed_in": "r²SCAN", "starting_structure": "a calculated one, made by putting other elements into a structure from the Materials Project or the Crystallography Open Database and relaxing it with the learned potential PET-OMat"}, "values": {"net_doping_per_cm3": [1e+18, 1e+19, 1e+20, 1e+21], "seebeck_coefficient_microvolt_per_K": {"300 K": [-451, -363, -170, -40], "600 K": [53, -128, -231, -90], "900 K": [47, 8, -208, -130]}, "seebeck_coefficient_with_scattering_by_density_of_states_microvolt_per_K": {"300 K": [-194, -341, -159, -3], "600 K": [216, 108, -192, -30], "900 K": [162, 149, -57, -60]}, "seebeck_coefficient_by_axis_microvolt_per_K": {"a": {"300 K": [-449, -365, -172, -41], "600 K": [59, -124, -232, -91], "900 K": [51, 11, -208, -131]}, "c": {"300 K": [-505, -319, -128, -20], "600 K": [-359, -341, -189, -50], "900 K": [-307, -302, -227, -84]}}, "conductivity_over_relaxation_time_1e18_per_ohm_m_s": {"300 K": [0.042, 0.36, 3.5, 29], "600 K": [0.68, 0.7, 3.4, 29], "900 K": [2.5, 2.4, 3.8, 29]}, "conductivity_over_relaxation_time_by_axis_1e18_per_ohm_m_s": {"a": {"300 K": [0.06, 0.52, 5.1, 43], "600 K": [1.0, 1.0, 4.9, 43], "900 K": [3.7, 3.6, 5.6, 43]}, "c": {"300 K": [0.0051, 0.047, 0.38, 1.3], "600 K": [0.025, 0.043, 0.27, 1.3], "900 K": [0.067, 0.078, 0.22, 1.2]}}, "undoped_seebeck_coefficient_microvolt_per_K": {"300 K": 125, "600 K": 74, "900 K": 51}, "undoped_seebeck_coefficient_with_scattering_by_density_of_states_microvolt_per_K": {"300 K": 387, "600 K": 223, "900 K": 163}, "undoped_seebeck_coefficient_by_axis_microvolt_per_K": {"a": {"300 K": 137, "600 K": 79, "900 K": 55}, "c": {"300 K": -513, "600 K": -359, "900 K": -308}}, "undoped_conductivity_over_relaxation_time_1e18_per_ohm_m_s": {"300 K": 0.024, "600 K": 0.69, "900 K": 2.5}, "undoped_conductivity_over_relaxation_time_by_axis_1e18_per_ohm_m_s": {"a": {"300 K": 0.036, "600 K": 1.0, "900 K": 3.7}, "c": {"300 K": 0.0013, "600 K": 0.024, "900 K": 0.066}}, "undoped_carriers_of_each_sign_per_cm3": {"300 K": 2.4e+17, "600 K": 7.2e+18, "900 K": 2.8e+19}, "fermi_level_above_the_conduction_band_bottom_eV": {"300 K": [-0.11, -0.05, 0.02, 0.23], "600 K": [-0.16, -0.13, -0.02, 0.21], "900 K": [-0.18, -0.17, -0.07, 0.19]}, "conductivity_mass_in_electron_masses": {"300 K": [0.77, 0.78, 0.8, 0.97], "600 K": [0.83, 0.84, 0.85, 0.96], "900 K": [0.89, 0.89, 0.9, 0.98]}, "seebeck_mass_in_electron_masses": {"300 K": [1.7, 1.7, 1.6, 1.4], "600 K": [1.5, 1.5, 1.4, 1.6], "900 K": [1.5, 1.5, 1.5, 1.7]}, "highest_power_factor_over_relaxation_time_1e10_W_per_m_K2_s": {"300 K": 10, "600 K": 24, "900 K": 49}, "doping_at_that_power_factor_per_cm3": {"300 K": 1e+20, "600 K": 1e+21, "900 K": 1e+21}, "seebeck_coefficient_at_that_power_factor_microvolt_per_K": {"300 K": -167, "600 K": -90, "900 K": -130}, "with_a_coefficient_of_at_least_100_microvolt_per_K": {"highest_power_factor_over_relaxation_time_1e10_W_per_m_K2_s": {"600 K": 22}, "doping_at_that_power_factor_per_cm3": {"600 K": 3e+20}, "seebeck_coefficient_at_that_power_factor_microvolt_per_K": {"600 K": -152}}, "gap_of_these_bands_eV": 0.25}, "ground_state": {"method": "r²SCAN", "program": "dft", "energy_above_hull_meV_per_atom": 8, "magnetic_order": "none"}, "notes_on_the_results": {"notes": ["The undoped crystal's own electrons and holes change the coefficient by 10 μV/K or more up to 10¹⁸ per cm³ at 300 K, up to 10¹⁹ at 600 K and up to 10²⁰ at 900 K, and the second set's often at heavier doping and lower temperature too. Those values, of which some even have their sign reversed, hang on the gap, and on giving electrons and holes the same relaxation time. r²SCAN usually makes a gap too narrow. HSE06 gives these bands a gap of 0.72 eV.", "The bands have a gap of 0.25 eV, against a gap of 0.28 eV without spin–orbit coupling.", "The sums count the calculated bands' states within 1.2 eV of the band edges, with BoltzTraP2's limit on the Fermi function's argument (fd._FD_XMAX) set to 60. For the second set, our script finds the mean squared velocity at each energy in bins of 0.005 meV, on up to eight randomly shifted k-meshes.", "BoltzTraP2 interpolated the bands from 975 k-points that symmetry leaves distinct, and misses further points near the edges by about 1 meV. The crystal's lattice planes lie up to 16.8 Å apart, so each k-point near a band edge was put on a line of 16 across the zone, at right angles to those planes. As a check, the sums were repeated with lines of half as many, and with a Fourier series that is smoother from one line to the next, and on a coarser mesh of the interpolated bands, each time with other random shifts. That changes the given tables of Seebeck coefficients and conductivities by 1% or less, with a coefficient's size taken as at least 86 μV/K and at most 500.", "The values without an axis are for grains of all orientations side by side. It can conduct under 5% as well along c as it does at best, so the coefficient there is of little use, and a few carriers of the other sign can set it.", "The highest power factor is sought among the dopings of 10¹⁷ to 10²¹ per cm³ that give the coefficient the carriers' own sign, and leave the Fermi level within 0.5 eV of the gap. At 600 and 900 K it is still rising at one of those limits. At 600 K its coefficient is under 100 μV/K in size, so the carriers' own conduction of heat would leave a poor thermoelectric.", "The remaining notes are on the crystal's structure and ground state.", "In r²SCAN, a gap as narrow as this crystal's is often half the real one, or less."]}, "run_times": {"this_property": ["r²SCAN+SOC single point with band energies, 3 runs (11 atoms, 98 k-points): from 14 s (bands at 27 k-points) to 26 s (bands at 96 k-points) on 16 vCPUs, summing to 59 s.", "r²SCAN+SOC single point with band energies, 4 runs (11 atoms, 98 k-points, bands at 211 k-points): 57 to 75 s each on 16 vCPUs (Intel Xeon), summing to 4.2 min.", "BoltzTraP2, band interpolation and Boltzmann transport, 4 runs (11 atoms, 9 bands): from 7 s (495 irreducible k-points) to 33 s (975 irreducible k-points) on 4 vCPUs (AMD EPYC), summing to 87 s.", "Together these used 90 vCPU-minutes."]}}